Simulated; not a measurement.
{"property": "capture of carriers at a defect's level", "host": "rutile SnO₂", "formula": "SnO2", "space_group": "P4_2/mnm", "defect": "Fe on a site of Sn", "symbol": "Fe_Sn", "level": "(0/-1)", "series": ["Capture at the levels of Fe_Sn in rutile SnO₂", "Capture at the (0/-1) level of Fe_Sn in rutile SnO₂, alone and with a neighbouring defect", "Capture at the (0/-1) level of defects on a site of Sn in rutile SnO₂", "Capture at the (0/-1) level of Fe on a cation's site, in several hosts"], "method": "Every value is calculated by DFT, and not measured, in our plane-wave PAW DFT code. Each is under its method's name: the screened hybrid HSE06; DD-r²SCAN, which is r²SCAN with a share of 1/ε∞ = 0.243 of unscreened exact exchange; the middle-range hybrid HISS; or plain r²SCAN, whose gap is too narrow. The cell has 120 sites, on r²SCAN's lattice, with one mean-value k-point and smooth cutoffs centred on 510 eV (HSE06 and HISS) and 540 eV (DD-r²SCAN and r²SCAN). Each charge's start came from a search of many sites, shapes and spins in r²SCAN and HSE06. HSE06 relaxed those starts. To find two states that a downhill path joins, one charge's structure is then given the other charge and relaxed. Each method relaxed both states at those spins, and followed each along the line through the minima, with closed shells kept unpolarised. Lower electronic states were searched for at both minima's structures, and not at the other points. The points take a looser SCF tolerance than the default, which moved a test's energy by under 0.2 meV. Where the carrier leaves its orbital on the defect, the difference of the two curves is extended as a straight line. Levels have Kumagai and Oba's correction (Phys. Rev. B 89, 195205), and count from that method's own band edges. The ions beyond the cell are added, as a second vibration that a point charge displaces, to the relaxation energies, Huang–Rhys factors, light, barriers and cross-sections. Cross-sections follow Alkauskas, Yan and Van de Walle (Phys. Rev. B 90, 075202), on each method's anharmonic curves. All take HSE06's electron–phonon coupling with the bands within 26 meV of the edge, uncorrected for the cell's charge, and a point charge's Sommerfeld factor at HSE06's harmonic mean mass. That analysis is by our own code. There is no spin–orbit coupling, dispersion term, vibrational entropy or narrowing of the gap by vibrations.", "lab_check": {"result": "This kind missed most of the marks that were set before it was compared with measurements. Only its levels passed. The figures are HSE06's, mostly for Si, Ge and GaN, and no gate oxide or silicon nitride was checked.", "levels": "Passed in HSE06 and DD-r²SCAN, and missed in the other two. 55 of 57 were found, and missed by 0.13 eV on average (10% of the gap), and by up to 0.67. DD-r²SCAN's missed by 0.13, HISS's by 0.18 and r²SCAN's by 0.28. Differences within a host missed by 0.14 eV, which is 90% of their mean size, though those over 0.2 eV had the right sign in 93% of pairs. The only three in oxides (Ga₂O₃ and ZnO) were all about 0.4 eV too shallow (34 to 71% of their depth). HSE06's gaps of GaN and AlN are 8% too narrow, and the other hybrids' 5 to 16% too wide. Oxides' gaps may be further off.", "relaxation_energies": "Missed. 20 were too large by 0.17 eV on average (53% of the measured mean), as an offset and not a factor, and the other hybrids' were larger still. In GaN about 0.07 eV of that comes from how the measured ones are defined. Changes within a host were good to 28%, and those over 0.1 eV had the right sign in 96% of pairs. Ten phonon energies were 37% too low, largely as they leave out the ions beyond the cell.", "light": "Missed. All 16 energies were too low, by 0.45 eV on average (17%; DD-r²SCAN's missed by 12% and HISS's by 11%) and by up to 1.3 in ZnO, though changes over 0.2 eV within a host all had the right sign. Ten widths in GaN were within 11% on average, but their order was unreliable.", "cross_sections": "Missed badly. 30 of 44 got a value. The 16 that release under three times their relaxation energy were off by a median factor of 10, and by up to 10⁵. The other 14 were off by a median factor of about 6,000, and by up to 10¹⁰ or more, nearly all too low, as were all 7 at attractive centres.", "barriers": "Missed. The cross-sections' own had a value for only 11, which missed by 0.02 eV on average, or as much as their size. Of the 16 classical barriers on the curves, 8 were under 0.1 eV, and the rest were 0.12 to 2.3 eV. So a high barrier or a small cross-section here doesn't show that the real capture is slow."}, "known_error": "A random sample, of 69 levels of 25 defects, was repeated in HSE06 in a cell about twice as large, at one k-point. In gaps over 2 eV the levels moved by 0.3% of the gap on average, the relaxation energies by 1.5% of their mean and the barriers by 5% of theirs. In narrower gaps those were 1.3%, 7% and 27%, the last mostly in a few cases. Cross-sections typically moved under twofold, but at worst by over 10⁵ (in Ge). By the later, fuller set of those repeats, about one in nine distances between the minima, and one in seven Huang–Rhys factors, moved by 10% or more. Searching 26 crossings in all coordinates changed their barriers by about 20% of their mean, and lowered 5 by over 0.1 eV. In a small cell, VASP's HSE06 repeated 172 sums of the two relaxation energies to 0.3% of their mean in the wider gaps, and to 0.5% in the narrower. In one more it ended in another electronic state, and was 55% higher. A barrier that rests on an extended curve is rough. Searching 47 defects again, with three times the random moves, found a state that was over 0.1 eV lower at 5 of their 154 stable charges (3%), all in oxides.", "definitions": "Q is the mass-weighted distance along the straight line from the higher charge's minimum (x = 0) to the lower's (x = 1). A charge's relaxation energy is its energy at the other's structure above its own minimum. Its phonon energy is from the cell's curvature along Q about that minimum, and its Huang–Rhys factor counts the phonons in its relaxation. A barrier on the curves is the least classical energy at which the two states meet, with the carrier at its band's edge. Tunnelling or a crossing off the line can make a real activation energy far lower, and a repulsive centre's field adds to it. Marcus's is (released − λ)²/4λ, for the mean relaxation energy λ, where the two are within twofold. A capture is inverted if it releases more than the final charge's relaxation energy. Light's energies are vertical ones, between the level and that band's edge. They're given where they lie in the gap and both charges keep the carrier on the defect, and don't show that it glows. A width is at half height, for a Gaussian. It takes one vibration along the line for all those in the cell, and so is narrower than they would give wherever soft and stiff ones both take part. A cross-section is for direct capture by many phonons alone, into one final structure, and is the coefficient over √(3kT/m), with the density-of-states mass. It leaves out capture through excited or hydrogen-like states, other vibrations, Auger capture and light, so a real one can be far larger. The carrier is taken to be in its band, though many oxides trap holes by themselves. A host's atom between the sites, with an empty site beside it, has sometimes just swung aside by about 1 Å, with its bonds whole. A small v is a vacancy.", "band_gap_eV": {"HSE06": 2.86, "DD-r²SCAN": 3.99, "HISS": 4.05, "r²SCAN": 1.78}, "level_above_valence_band_eV": {"HSE06": 0.93, "DD-r²SCAN": 1.14, "HISS": 1.06, "r²SCAN": 0.77}, "distance_between_the_minima_u½Å": {"HSE06": 1.64, "DD-r²SCAN": 1.56, "HISS": 1.65, "r²SCAN": 1.57}, "longest_move_of_an_atom_Å": {"HSE06": 0.13, "DD-r²SCAN": 0.12, "HISS": 0.13, "r²SCAN": 0.16}, "part_of_each_relaxation_energy_from_ions_beyond_the_cell_eV": 0.28, "states": [{"charge": 0, "net_spin_μB": 4, "structure_in_HSE06": "One Fe lies on a 6-fold site of Sn, with 6 O at 1.92 to 2.06 Å.", "relaxation_energy_eV": {"HSE06": 0.83, "DD-r²SCAN": 0.79, "HISS": 0.88, "r²SCAN": 0.78}, "phonon_energy_meV": {"HSE06": 44, "DD-r²SCAN": 44, "HISS": 46, "r²SCAN": 45}, "Huang_Rhys_factor": {"HSE06": 16.0, "DD-r²SCAN": 15.0, "HISS": 17.0, "r²SCAN": 15.0}}, {"charge": -1, "net_spin_μB": 5, "structure_in_HSE06": "One Fe lies on a 6-fold site of Sn, with 6 O at 2.04 to 2.05 Å.", "relaxation_energy_eV": {"HSE06": 1.05, "DD-r²SCAN": 1.01, "HISS": 1.14, "r²SCAN": 0.95}, "phonon_energy_meV": {"HSE06": 48, "DD-r²SCAN": 49, "HISS": 50, "r²SCAN": 46}, "Huang_Rhys_factor": {"HSE06": 20.0, "DD-r²SCAN": 18.0, "HISS": 21.0, "r²SCAN": 18.0}}], "electron_capture": {"reaction": "Fe_Sn(0) + e⁻ → Fe_Sn(-1)", "centre": "neutral", "energy_released_eV": {"HSE06": 1.93, "DD-r²SCAN": 2.85, "HISS": 2.99, "r²SCAN": 1.01}, "barrier_on_the_curves_eV": {"r²SCAN": 0.0}, "Marcus's_barrier_eV": {"HSE06": 0.26, "DD-r²SCAN": 1.05, "HISS": 0.98, "r²SCAN": 0.01}, "emitted_light_eV": {"HSE06": 0.88, "DD-r²SCAN": 1.84, "HISS": 1.85, "r²SCAN": 0.06}, "its_width_at_0_K_eV": {"HSE06": 0.61, "DD-r²SCAN": 0.6, "HISS": 0.64}, "absorbed_light_that_frees_the_carrier_eV": {"HSE06": 2.76, "DD-r²SCAN": 3.64, "HISS": 3.87}, "doubts_on_the_cross_section": "The coupling along the line is very weak, as it is where symmetry forbids it, so other vibrations, or a band just past the edge, may carry the capture.", "direct_multiphonon_cross_section_at_300_K_cm²": {"HSE06": 1.8e-20, "DD-r²SCAN": "under 1e-24", "HISS": 2.8e-24, "r²SCAN": 4.7e-19}, "in_HSE06": {"coupling_eV_per_u½Å": 0.0005, "coupling_taken_at": "Fe_Sn(-1)", "Sommerfeld_factor_at_300_K": 1.0, "coefficient_at_300_K_cm³_per_s": 4.3e-13, "cross_section_cm²": {"150 K": 1.3e-20, "450 K": 2.8e-20}, "its_activation_energy_near_300_K_eV": 0.03}}, "hole_capture": {"reaction": "Fe_Sn(-1) + h⁺ → Fe_Sn(0)", "centre": "attractive", "energy_released_eV": {"HSE06": 0.93, "DD-r²SCAN": 1.14, "HISS": 1.06, "r²SCAN": 0.77}, "barrier_rests_on_an_extended_curve_in": "HSE06, DD-r²SCAN and HISS", "barrier_on_the_curves_eV": {"HSE06": 0.0, "DD-r²SCAN": 0.05, "HISS": 0.01, "r²SCAN": 0.0}, "Marcus's_barrier_eV": {"HSE06": 0.0, "DD-r²SCAN": 0.02, "HISS": 0.0, "r²SCAN": 0.0}, "emitted_light_eV": {"HSE06": 0.1, "DD-r²SCAN": 0.35, "HISS": 0.18}, "absorbed_light_that_frees_the_carrier_eV": {"HSE06": 1.98, "DD-r²SCAN": 2.15, "HISS": 2.2, "r²SCAN": 1.72}, "doubts_on_the_cross_section": "The coupling along the line is very weak, as it is where symmetry forbids it, so other vibrations, or a band just past the edge, may carry the capture. An attractive centre often captures much faster through its hydrogen-like states.", "direct_multiphonon_cross_section_at_300_K_cm²": {"HSE06": 2.6e-17, "DD-r²SCAN": 9.4e-18, "HISS": 2.2e-17, "r²SCAN": 2.8e-17}, "its_range_among_the_hybrids_in_decades": 0.4, "in_HSE06": {"coupling_eV_per_u½Å": 0.0005, "coupling_taken_at": "Fe_Sn(0)", "Sommerfeld_factor_at_300_K": 17.0, "coefficient_at_300_K_cm³_per_s": 2.6e-10, "cross_section_cm²": {"150 K": 5.4e-17, "450 K": 1.6e-17}, "its_activation_energy_near_300_K_eV": -0.03}}, "agreement_between_methods": {"the_level_lies": {"in the gap's lower half": "HSE06, DD-r²SCAN, HISS and r²SCAN"}, "the_lower_barrier_on_the_curves_is": {"the hole's": "HSE06, DD-r²SCAN and HISS", "neither, within 0.05 eV or both too high": "r²SCAN"}, "the_electron's_capture_is": {"inverted": "HSE06, DD-r²SCAN, HISS and r²SCAN"}, "the_hole's_capture_is": {"inverted": "HSE06, DD-r²SCAN and HISS", "not inverted": "r²SCAN"}, "range_of_λ_among_the_hybrids_as_percent_of_its_mean": 11}, "atoms_in_HSE06": {"orbital_that_takes_the_carrier": "By Löwdin's projections at x = 0.5 and one k-point, which can make like atoms differ, it has 23% on Fe1 (mostly d), 16% on O2 (mostly p), 16% on O1 (mostly p), 15% on O4 (mostly p) and 15% on O3 (mostly p), and 2% on the half of the atoms that is furthest from the defect.", "bonds_and_near_distances_that_change_most_Å_from_0_to_-1": ["O1–Fe1 1.915 → 2.041", "O2–Fe1 1.915 → 2.041", "O4–Fe1 1.919 → 2.041", "O3–Fe1 1.919 → 2.041", "Sn2–O2 2.115 → 2.030", "Sn1–O1 2.115 → 2.030"], "columns": "atom | place at x = 0, in Å from the defect's middle | move to x = 1, in Å | moments at x = 0 and 1, in μB | Bader charges likewise", "nearest_atoms": ["Fe1 | 0.00 0.00 0.00 | 0.00 0.00 0.00 | 3.65 4.28 | 2.06 2.01", "O1 | -0.88 0.88 1.46 | -0.04 0.04 0.12 | 0.01 0.10 | -1.19 -1.31", "O2 | 0.88 -0.88 -1.46 | 0.04 -0.04 -0.12 | 0.01 0.10 | -1.19 -1.31", "O3 | 0.88 -0.88 1.46 | 0.04 -0.04 0.12 | 0.01 0.10 | -1.19 -1.31", "O4 | -0.88 0.88 -1.46 | -0.04 0.04 -0.12 | 0.01 0.10 | -1.19 -1.31", "O5 | 1.46 1.46 0.00 | -0.01 -0.01 0.00 | 0.11 0.09 | -1.28 -1.30", "O6 | -1.46 -1.46 0.00 | 0.01 0.01 0.00 | 0.11 0.09 | -1.28 -1.30", "Sn1 | -2.37 2.37 1.58 | 0.02 -0.02 0.02 | 0.00 0.01 | 2.62 2.62", "Sn2 | 2.37 -2.37 -1.58 | -0.02 0.02 -0.02 | 0.00 0.01 | 2.62 2.62"]}, "curves_in_HSE06": {"columns": "x | Q in u½Å | the cell's energy in eV above its own minimum, of Fe_Sn(0) | of Fe_Sn(-1). Brackets mark a point that the curve leaves out, as one charge's electrons are changing their state there or before it, and a dash one that wasn't obtained.", "points": ["-1.78 | -2.91 | 2.634 | –", "-1.36 | -2.22 | 1.429 | (4.184)", "-0.93 | -1.52 | 0.626 | 3.075", "-0.48 | -0.79 | 0.158 | 1.755", "0.00 | 0.00 | 0.000 | 0.770", "0.25 | 0.41 | 0.038 | 0.426", "0.50 | 0.82 | 0.148 | 0.186", "0.75 | 1.23 | 0.321 | 0.046", "1.00 | 1.64 | 0.551 | 0.000", "1.44 | 2.35 | (0.918) | 0.134", "1.93 | 3.15 | – | 0.590", "2.44 | 3.99 | – | 1.391", "2.99 | 4.89 | – | 2.591"]}, "host_crystal": {"primitive_cell_Å": ["0.0000 0.0000 3.2007", "4.7596 0.0000 0.0000", "0.0000 4.7596 0.0000"], "supercell_matrix": [[-2, 2, -1], [2, -1, -2], [-2, -2, 1]], "nearest_image_Å": 12.4, "means_over_directions_in_r²SCAN": {"optical_permittivity": 4.12, "static_permittivity": 11.2, "mean_longitudinal_optical_phonon_meV": 79}, "masses_of_one_band_and_valley_in_HSE06": {"electron": {"density_of_states": 0.23, "harmonic_mean": 0.23}, "hole": {"density_of_states": 1.4, "harmonic_mean": 1.4}}}, "run_times": ["HSE06 relaxation and search for lower electronic states in our DFT code, 3 runs (120 atoms): 21 to 30 s each on one H100.", "HSE06 in our DFT code: both charges' relaxations, the points of both curves, and the searches for lower electronic states (120 atoms): 244 s on one H100.", "HSE06 relaxation of the perfect supercell, and band edges in the primitive cell, in our DFT code (120 atoms): 16 s on one H200.", "HSE06 electron–phonon couplings with the band edges in our DFT code (120 atoms): 121 s on one H100.", "DD-r²SCAN in our DFT code: both charges' relaxations, the points of both curves, and the searches for lower electronic states (120 atoms): 211 s on one H100.", "DD-r²SCAN relaxation of the perfect supercell, and band edges in the primitive cell, in our DFT code (120 atoms): 12 s on one H200.", "HISS in our DFT code: both charges' relaxations, the points of both curves, and the searches for lower electronic states (120 atoms): 269 s on one H100.", "HISS relaxation of the perfect supercell, and band edges in the primitive cell, in our DFT code (120 atoms): 22 s on one H200.", "r²SCAN in our DFT code: both charges' relaxations, the points of both curves, and the searches for lower electronic states (120 atoms): 944 s on 32 vCPUs (Intel Xeon 6975P-C).", "r²SCAN relaxation of the perfect supercell, and band edges in the primitive cell, in our DFT code (120 atoms): 14 s on 32 vCPUs (Intel Xeon)."]}